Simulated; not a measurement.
{"compound": "In(C15H27P2)", "formula": "C15H27InP2", "g_per_mol": 384.1, "ligands_with_charges_guessed_from_their_bond_lengths": {"C15H27P2": "CC(C)(C)c1pc(C(C)(C)C)c(C(C)(C)C)[p-]1, bound by 2 P"}, "crystal": "The start is a measured structure (at 173 K, Guy K. B. Clentsmith et al., 2000, doi:10.1039/b001793k; COD 7009541). Some of its sites were disordered, and only one of each was kept. As it's used here, it's in P-1 and is made of molecules, with 2 C15H27InP2 in a primitive cell.", "method": "Plane-wave PAW DFT in VASP 6.6.1, at 520 eV, without spin–orbit coupling. rev-vdW-DF2 relaxed the crystal, with its cell and in its starting symmetry unless a mode at Γ proved clearly unstable, and the free molecule. r²SCAN-D4, r²SCAN+rVV10 and, in all but the dearest crystals, PBE0-D4 are single points on those structures. The compound is taken to stay this crystal and to evaporate whole: melting, other crystal forms, the loss of a ligand and decomposition weren't calculated, so a value doesn't show that it can be sublimed. Each molecule is in a cube that keeps it over 9 Å from its images, with a dipole correction. The crystal's k-mesh is 3×2×2 for its energies, in a primitive cell of 6.1×11.2×13.3 Å. PBE0's exact exchange is cut off at 7 Å in both phases. No larger or smaller molecule was tried in the vapour. Its vibrations weren't calculated, so it has no vapour pressure, and the crystal's stability is untested.", "known_errors": ["In a check against measurements, rev-vdW-DF2 met our marks for enthalpies and temperatures, but missed our mark for changes between like compounds. They're mostly halides, carbonyls, cyclopentadienyls and β-diketonates, with no amide or alkoxide. Some vibrations, single points and gases' shapes were redone after its first scores.", "On 69 measured crystals the enthalpy's mean error was 13% in rev-vdW-DF2, 13% in r²SCAN-D4, 19% in r²SCAN+rVV10 and 11% in PBE0-D4, with biases of +8%, +3%, +17% and +3%. Part of that is the measurements', as two of one compound differ by 13% on average, in the 39 that have several. In rev-vdW-DF2 the change between 92 like pairs was off by 14 kJ/mol (81% of its mean size), with the right sign in 40 of the 53 changes of 10 kJ/mol or more.", "On 29, the kelvins at which a measured pressure is reached were off by 8%, 12%, 8% and 12%, in that order of methods, and the pressures by a mean 1.0, 1.6, 1.0 and 1.7 powers of ten. For the 16 metal-organics, hypothetical packings included, log10 of the calculated pressure over the measured one averaged +1.2, +1.9, +0.1 and +2.4, and 9 M(acac)3's entropies of sublimation were 12 to 20% too high, which r²SCAN+rVV10's high enthalpies offset.", "Hypothetical packings were off by 24% in 25 enthalpies and 15% in 6 temperatures, in rev-vdW-DF2. The worst temperature, ZrBr4's, was off by -44%.", "A second DFT program, our DFT code, repeated 44 early crystals' static energies on the same structures. It differed by a mean 1.5% in r²SCAN+rVV10, but was always lower in rev-vdW-DF2: by 4 to 7% for compounds with carbon, and by up to 18% for halides.", "In small crystals, 680 eV (six tested) or finer grids (five) moved the static energies by 0.6% at most. Another 3 Å on the least vacuum and the mesh's least repeat (eleven) moved them by up to 0.3%, or 2% in SbI3. A larger cell for the vibrations moved six crystals' entropies by up to 1.6%, and their lowest optical modes by up to 7%, but in 39 whose first cell had forces of over 0.04 eV/Å it moved the entropy by up to 6%, and in 17 of those a low mode by 10 to 58%. ", "For a random 30 early molecules of over 35 atoms, a longer search of the gas's shapes, from another seed, gained at most 0.6 kJ/mol (0.3% of the static energy). "], "spin": {"net_unpaired_electrons": "0", "about": "No other spin of the crystal's own molecule was calculated."}, "sublimation": [{"change": "In(C15H27P2), crystal → In(C15H27P2), gas", "static_energy_kJ_per_mol": {"rev-vdW-DF2": 125.7, "r²SCAN-D4": 109.2, "r²SCAN+rVV10": 125.2, "PBE0-D4": 118.0, "range": "16.5 kJ/mol, 14% of their mean size"}, "enthalpy_at_298_K_kJ_per_mol_guessed_as_2RT_less": {"rev-vdW-DF2": 120.7, "r²SCAN-D4": 104.3, "r²SCAN+rVV10": 120.2, "PBE0-D4": 113.0, "range": "16.4 kJ/mol, 14% of their mean size"}}], "parts_of_the_first_static_energy_kJ_per_mol": {"parting_the_rigid_molecules_in_rev-vdW-DF2": 129.9, "their_relaxing_in_the_gas_in_rev-vdW-DF2": -4.2, "the_D4_term_of_r²SCAN-D4": 77.4, "the_D4_term_of_PBE0-D4": 131.0}, "in_rev-vdW-DF2": {"mean_bonds_Å": {"measured": {"In–P": 2.908}, "relaxed_crystal": {"In–P": 2.955}, "gas": {"In–P": 2.87}}, "crystal": {"density_g_per_cm3": 1.52, "short_contacts_between_molecules_Å": {"C···H": 2.71, "H···H": 2.19, "P···H": 3.09, "In···P": 3.85}, "space_group": "P-1", "hall_symbol": "-P 1", "cell_Å_and_degrees": [6.108, 11.185, 13.34, 67.319, 86.615, 89.657], "fractional_sites": "In 0.8525 0.7415 0.7531; P 0.2715 0.8808 0.6593; P 0.2566 0.6596 0.8718; C 0.2697 0.7229 0.6523; C 0.2681 0.6169 0.7544; C 0.2588 0.8277 0.8010; C 0.2097 0.8617 0.4529; C 0.5355 0.7230 0.5006; C 0.1543 0.6288 0.5100; C 0.4536 0.4284 0.7185; C 0.0425 0.4198 0.7683; C 0.3163 0.3927 0.9036; C 0.5062 0.9626 0.8589; C 0.1694 0.8611 0.9765; C 0.1374 0.0462 0.7981; C 0.2900 0.7299 0.5332; C 0.2698 0.4684 0.7828; C 0.2650 0.9227 0.8583; H 0.2189 0.8603 0.3706; H 0.3115 0.9442 0.4498; H 0.0378 0.8796 0.4726; H 0.5552 0.7312 0.4154; H 0.6095 0.6320 0.5524; H 0.6275 0.8043 0.5067; H 0.2000 0.5281 0.5540; H 0.1755 0.6485 0.4223; H 0.9783 0.6377 0.5288; H 0.4602 0.3215 0.7499; H 0.6133 0.4645 0.7304; H 0.4335 0.4631 0.6309; H 0.0469 0.3160 0.7821; H 0.9837 0.4729 0.6872; H 0.9219 0.4306 0.8291; H 0.4751 0.4210 0.9240; H 0.3217 0.2884 0.9188; H 0.1874 0.4054 0.9599; H 0.6037 0.8777 0.9046; H 0.5165 0.0337 0.8973; H 0.5799 0.0070 0.7751; H 0.9965 0.8313 0.9799; H 0.1769 0.9314 0.0158; H 0.2607 0.7747 0.0247; H 0.2024 0.0959 0.7131; H 0.1498 0.1139 0.8397; H 0.9624 0.0237 0.7971"}, "gas": {"In(C15H27P2)": {"search": "The learned potential OrbMol-v2 relaxed 24 shaken starts, with any groups turned, and no other isomer tried. DFT relaxed the shape that it has in the crystal's start, and the potential's lowest. They ended within 0.3 kJ/mol.", "ligand_atoms_at_bonding_distance": "In has 2 P", "dipole_D": 1.33, "structure_Å": "In 0.321 1.336 1.085; P -1.501 0.329 -0.886; P 1.399 -0.221 -1.076; C -0.895 -0.986 0.196; C 0.496 -1.265 0.083; C 0.036 0.744 -1.600; C -3.266 -0.763 1.140; C -2.523 -2.901 0.139; C -1.702 -2.132 2.416; C 0.813 -3.752 0.662; C 1.644 -1.952 2.272; C 2.790 -2.410 0.147; C 1.502 2.582 -2.547; C -0.984 2.820 -2.650; C 0.163 1.093 -4.056; C -2.039 -1.695 0.979; C 1.386 -2.327 0.795; C 0.177 1.812 -2.688; H -3.008 0.154 1.694; H -4.043 -1.298 1.709; H -3.705 -0.468 0.177; H -3.349 -3.414 0.659; H -1.727 -3.632 -0.049; H -2.895 -2.553 -0.837; H -0.918 -2.890 2.485; H -2.608 -2.558 2.878; H -1.400 -1.264 3.024; H 1.536 -4.474 1.076; H 0.658 -4.001 -0.400; H -0.135 -3.902 1.186; H 2.247 -1.030 2.321; H 2.219 -2.752 2.768; H 0.728 -1.785 2.847; H 2.735 -2.695 -0.915; H 3.375 -3.178 0.678; H 3.341 -1.461 0.219; H 1.545 3.124 -1.588; H 1.599 3.320 -3.360; H 2.370 1.907 -2.594; H -1.956 2.324 -2.796; H -0.860 3.565 -3.453; H -1.018 3.354 -1.688; H 1.002 0.384 -4.133; H 0.248 1.827 -4.874; H -0.774 0.530 -4.188"}}}, "run_times": ["r²SCAN single point on a molecule, to choose its spin, in VASP (45 atoms): 55 s on 16 vCPUs (AMD EPYC).", "rev-vdW-DF2 relaxation of a crystal and its cell in VASP (90 atoms): 1,029 s on 16 vCPUs (AMD EPYC).", "single points on a crystal, up to r²SCAN+rVV10, in VASP (90 atoms): 623 s on 16 vCPUs (AMD EPYC).", "single points on a crystal, up to PBE0, in VASP (90 atoms): 3,050 s on 32 vCPUs (AMD EPYC).", "rev-vdW-DF2 single point on a molecule in its crystal's shape, in VASP (45 atoms): 96 s on 16 vCPUs (AMD EPYC).", "a search of a molecule's shapes, with the learned potential OrbMol-v2 (45 atoms): 91 s on 8 vCPUs (AMD EPYC).", "rev-vdW-DF2 relaxation of a molecule in VASP, 2 runs (45 atoms): 386 to 434 s each on 16 vCPUs (AMD EPYC).", "single points on a molecule, up to r²SCAN+rVV10, in VASP (45 atoms): 462 s on 16 vCPUs (AMD EPYC).", "single points on a molecule, up to PBE0, in VASP (45 atoms): 215 s on 16 vCPUs (AMD EPYC)."]}